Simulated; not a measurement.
{"formula": "Bi3TaO7", "space_group": "C222_1", "property": "second-order optical susceptibility", "method": {"name": "r²SCAN perturbation theory to third order, for the electrons at low frequency with the ions held", "program": "The DFT code, with our own scripts for the figures over directions", "known_error": "In our tests on 17 crystals with gaps over 1.5 eV in r²SCAN, a main entry was typically 15% from the one measured with infrared light and at worst 3 times it, in NaNO₂, and small entries were far rougher."}, "notes": ["The response has local fields but no excitons, and keeps r²SCAN's own gap, which is about 2.8 eV on its k-mesh, though a mesh can miss the band edges.", "d is half of χ⁽²⁾, in Voigt's notation with x, y and z along a, b and c. Symmetry, and Kleinman's at low frequency, gives the entries that aren't listed, and all change sign in the inverted crystal.", "A powder's d is Kurtz and Perry's root mean square over orientations, which ignores phase matching. The largest d is a size, without its sign.", "Miller's ratio is the powder's d over the cube of the mean linear susceptibility.", "The tests that give the known error had no compound of Bi.", "The values leave out spin–orbit coupling.", "The remaining notes are on the crystal's structure and ground state.", "With spin–orbit coupling a gap in r²SCAN is usually too narrow, so it needn't be nearer the real one than the gap without."], "caution": "Some of these results are doubtful; see the notes after them.", "values": {"powder_d_pm_per_V": 0.84, "largest_d_with_pump_and_harmonic_polarised_alike_pm_per_V": 1.15, "light_polarised_for_that_d": "at θ = 55° from z and φ = 45° from x", "d_pm_per_V": {"d14": -1.0}, "refractive_indices_for_light_polarised": {"along a": 2.432, "along b": 2.482, "along c": 2.441}, "miller_ratio_pm_per_V": 0.007}, "structure": {"cell": {"a": 7.876, "b": 10.931, "c": 7.608}, "sites": [["Bi", "4a", 0.0475, 0, 0], ["Bi", "8c", 0.2388, 0.2553, 0.7573], ["Ta", "4a", 0.5052, 0, 0], ["O", "4b", 0, 0.1354, 0.25], ["O", "4b", 0, 0.5527, 0.25], ["O", "4b", 0, 0.863, 0.25], ["O", "8c", 0.161, 0.3701, 0.0518], ["O", "8c", 0.2027, 0.3855, 0.4612]], "relaxed_in": "r²SCAN", "starting_structure": "a calculated one from the Alexandria database"}, "ground_state": {"method": "r²SCAN", "program": "dft", "energy_above_hull_meV_per_atom": 20, "magnetic_order": "none"}, "notes_on_the_results": {"notes": ["A vibration at Γ is imaginary, at 150i cm⁻¹, so in r²SCAN the crystal would distort, unless zero-point motion or heat holds it. The values are for the structure as it stands.", "The remaining notes are on the crystal's structure and ground state.", "The crystal lies 20 meV per atom above another structure of this formula, one built by analogy with a form of Gd₃TaO₇, in space group P-1.", "Without spin–orbit coupling, a wide gap in r²SCAN of an oxide of Bi is typically within about 10% of the measured edge of absorption."]}, "run_times": {"this_property": ["r²SCAN DFPT Raman tensors and χ⁽²⁾ with their ground state (22 atoms, 48 k-points, 100-point k-mesh for the density and further k-points of its own for the field's response): 2.1 min on 16 vCPUs (AMD EPYC)."]}}